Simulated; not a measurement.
{"formula": "Pb4Zr3TiO12", "space_group": "Pm", "property": "shifts of the vibrations at Γ with pressure", "method": {"name": "harmonic modes at Γ, from force constants by perturbation theory in r²SCAN, in cells with 2% less and more volume, with the shape and atoms relaxed", "program": "The DFT code, with our own scripts for the modes and their slopes", "known_error": "In our tests on 14 insulators without moments, half of 62 measured slopes, all under 10 cm⁻¹ per GPa, were met within 0.4, and nine in ten within 1.1."}, "notes": ["A Grüneisen parameter is −d ln ν/d ln V, and a slope is that times the frequency over the bulk modulus, both at zero pressure and 0 K.", "Under 50 cm⁻¹ neither a Grüneisen parameter nor a slope counts as a value, since a small error in the forces can change them much.", "In our tests, two codes' Grüneisen parameters differed by up to 0.15 for lines above 170 cm⁻¹, and mostly by up to 0.4 for those from 90 to 150, and none under 90 was compared. For a line near 90 cm⁻¹ that pressure softens fast, they were −5.9 and −4.4.", "Polar modes are taken at their transverse frequencies.", "The cell's angles change too, so the axes' changes needn't add up to the volume's.", "Wavevectors q are in the reciprocal axes of the conventional cell.", "The vibrations are calculated without spin–orbit coupling, which can shift them with such heavy atoms.", "The remaining notes are on the crystal's structure and ground state.", "In a wide-gap oxide of Ti, V, Nb, Ta, Mo or W, the gap in r²SCAN is typically 0 to 15% below the measured edge of absorption, by our tests.", "With spin–orbit coupling a gap in r²SCAN is usually too narrow, so it needn't be nearer the real one than the gap without."], "caution": "Some of these results are doubtful; see the notes after them.", "values": {"highest_mode_slope_cm-1_per_GPa": 8.0, "highest_mode_gruneisen_parameter": 1.28, "least_gruneisen_parameter_of_modes_from_50_cm-1": -6.8, "modes": [{"frequency_cm-1": 28, "symmetry": "A″", "allowed_in": "Raman and infrared", "gruneisen_parameter": null, "slope_cm-1_per_GPa": null, "kinetic_energy_and_motion": "Pb 89%"}, {"frequency_cm-1": 36, "symmetry": "A′", "allowed_in": "Raman and infrared", "gruneisen_parameter": null, "slope_cm-1_per_GPa": null, "kinetic_energy_and_motion": "Pb 93%"}, {"frequency_cm-1": 38, "symmetry": "A″", "allowed_in": "Raman and infrared", "gruneisen_parameter": null, "slope_cm-1_per_GPa": null, "kinetic_energy_and_motion": "Pb 94%"}, {"frequency_cm-1": 53, "symmetry": "A′", "allowed_in": "Raman and infrared", "gruneisen_parameter": 0.8, "slope_cm-1_per_GPa": 0.4, "kinetic_energy_and_motion": "Pb 97%"}, {"frequency_cm-1": 63, "symmetry": "A″", "allowed_in": "Raman and infrared", "gruneisen_parameter": -0.8, "slope_cm-1_per_GPa": -0.4, "kinetic_energy_and_motion": "Pb 77%"}, {"frequency_cm-1": 64, "symmetry": "A′", "allowed_in": "Raman and infrared", "gruneisen_parameter": -0.1, "slope_cm-1_per_GPa": -0.1, "kinetic_energy_and_motion": "Pb 80%"}, {"frequency_cm-1": 67, "symmetry": "A′", "allowed_in": "Raman and infrared", "gruneisen_parameter": 0.5, "slope_cm-1_per_GPa": 0.3, "kinetic_energy_and_motion": "Pb 94%"}, {"frequency_cm-1": 70, "symmetry": "A″", "allowed_in": "Raman and infrared", "gruneisen_parameter": -6.7, "slope_cm-1_per_GPa": -3.8, "kinetic_energy_and_motion": "O 49%, Pb 48%"}, {"frequency_cm-1": 73, "symmetry": "A″", "allowed_in": "Raman and infrared", "gruneisen_parameter": -6.8, "slope_cm-1_per_GPa": -4.0, "kinetic_energy_and_motion": "O 53%, Pb 40%"}, {"frequency_cm-1": 81, "symmetry": "A′", "allowed_in": "Raman and infrared", "gruneisen_parameter": 0.0, "slope_cm-1_per_GPa": 0.0, "kinetic_energy_and_motion": "Pb 54%, O 32%"}, {"frequency_cm-1": 83, "symmetry": "A′", "allowed_in": "Raman and infrared", "gruneisen_parameter": 0.1, "slope_cm-1_per_GPa": 0.1, "kinetic_energy_and_motion": "Pb 88%"}, {"frequency_cm-1": 85, "symmetry": "A″", "allowed_in": "Raman and infrared", "gruneisen_parameter": -0.5, "slope_cm-1_per_GPa": -0.3, "kinetic_energy_and_motion": "Pb 54%, O 32%"}, {"frequency_cm-1": 122, "symmetry": "A″", "allowed_in": "Raman and infrared", "gruneisen_parameter": -0.5, "slope_cm-1_per_GPa": -0.5, "kinetic_energy_and_motion": "O 54%, Zr 45%"}, {"frequency_cm-1": 126, "symmetry": "A′", "allowed_in": "Raman and infrared", "gruneisen_parameter": -0.5, "slope_cm-1_per_GPa": -0.5, "kinetic_energy_and_motion": "Zr 46%, O 42%"}, {"frequency_cm-1": 143, "symmetry": "A″", "allowed_in": "Raman and infrared", "gruneisen_parameter": 0.3, "slope_cm-1_per_GPa": 0.4, "kinetic_energy_and_motion": "Zr 52%, O 34%"}, {"frequency_cm-1": 146, "symmetry": "A′", "allowed_in": "Raman and infrared", "gruneisen_parameter": -0.2, "slope_cm-1_per_GPa": -0.3, "kinetic_energy_and_motion": "Zr 46%, Pb 33%, O 16%"}, {"frequency_cm-1": 153, "symmetry": "A′", "allowed_in": "Raman and infrared", "gruneisen_parameter": -0.1, "slope_cm-1_per_GPa": -0.1, "kinetic_energy_and_motion": "O 47%, Zr 42%"}, {"frequency_cm-1": 167, "symmetry": "A′", "allowed_in": "Raman and infrared", "gruneisen_parameter": 0.4, "slope_cm-1_per_GPa": 0.6, "kinetic_energy_and_motion": "Zr 51%, O 32%"}, {"frequency_cm-1": 186, "symmetry": "A″", "allowed_in": "Raman and infrared", "gruneisen_parameter": -0.84, "slope_cm-1_per_GPa": -1.3, "kinetic_energy_and_motion": "O 82%"}, {"frequency_cm-1": 196, "symmetry": "A′", "allowed_in": "Raman and infrared", "gruneisen_parameter": 0.03, "slope_cm-1_per_GPa": 0.1, "kinetic_energy_and_motion": "O 42%, Zr 40%"}, {"frequency_cm-1": 198, "symmetry": "A″", "allowed_in": "Raman and infrared", "gruneisen_parameter": 0.02, "slope_cm-1_per_GPa": 0.0, "kinetic_energy_and_motion": "O 72%, Zr 27%"}, {"frequency_cm-1": 210, "symmetry": "A″", "allowed_in": "Raman and infrared", "gruneisen_parameter": 0.77, "slope_cm-1_per_GPa": 1.3, "kinetic_energy_and_motion": "O 56%, Zr 36%"}, {"frequency_cm-1": 215, "symmetry": "A″", "allowed_in": "Raman and infrared", "gruneisen_parameter": 0.07, "slope_cm-1_per_GPa": 0.1, "kinetic_energy_and_motion": "O 64%, Zr 17%, Ti 16%"}, {"frequency_cm-1": 217, "symmetry": "A′", "allowed_in": "Raman and infrared", "gruneisen_parameter": -0.17, "slope_cm-1_per_GPa": -0.3, "kinetic_energy_and_motion": "O 47%, Zr 44%"}, {"frequency_cm-1": 227, "symmetry": "A″", "allowed_in": "Raman and infrared", "gruneisen_parameter": -0.32, "slope_cm-1_per_GPa": -0.6, "kinetic_energy_and_motion": "O 68%, Zr 29%"}, {"frequency_cm-1": 234, "symmetry": "A′", "allowed_in": "Raman and infrared", "gruneisen_parameter": 0.12, "slope_cm-1_per_GPa": 0.2, "kinetic_energy_and_motion": "O 76%"}, {"frequency_cm-1": 243, "symmetry": "A′", "allowed_in": "Raman and infrared", "gruneisen_parameter": -0.14, "slope_cm-1_per_GPa": -0.3, "kinetic_energy_and_motion": "O 81%"}, {"frequency_cm-1": 250, "symmetry": "A″", "allowed_in": "Raman and infrared", "gruneisen_parameter": 0.02, "slope_cm-1_per_GPa": 0.0, "kinetic_energy_and_motion": "O 92%"}, {"frequency_cm-1": 257, "symmetry": "A′", "allowed_in": "Raman and infrared", "gruneisen_parameter": 0.06, "slope_cm-1_per_GPa": 0.1, "kinetic_energy_and_motion": "O 64%, Zr 29%"}, {"frequency_cm-1": 260, "symmetry": "A′", "allowed_in": "Raman and infrared", "gruneisen_parameter": -0.39, "slope_cm-1_per_GPa": -0.8, "kinetic_energy_and_motion": "O 87%"}, {"frequency_cm-1": 261, "symmetry": "A″", "allowed_in": "Raman and infrared", "gruneisen_parameter": -0.14, "slope_cm-1_per_GPa": -0.3, "kinetic_energy_and_motion": "O 77%, Zr 19%"}, {"frequency_cm-1": 273, "symmetry": "A′", "allowed_in": "Raman and infrared", "gruneisen_parameter": 0.03, "slope_cm-1_per_GPa": 0.1, "kinetic_energy_and_motion": "O 95%; turns TiO₅ groups"}, {"frequency_cm-1": 273, "symmetry": "A″", "allowed_in": "Raman and infrared", "gruneisen_parameter": -0.17, "slope_cm-1_per_GPa": -0.4, "kinetic_energy_and_motion": "O 67%, Zr 27%"}, {"frequency_cm-1": 279, "symmetry": "A′", "allowed_in": "Raman and infrared", "gruneisen_parameter": -0.19, "slope_cm-1_per_GPa": -0.4, "kinetic_energy_and_motion": "O 82%"}, {"frequency_cm-1": 286, "symmetry": "A″", "allowed_in": "Raman and infrared", "gruneisen_parameter": 0.67, "slope_cm-1_per_GPa": 1.6, "kinetic_energy_and_motion": "O 84%"}, {"frequency_cm-1": 289, "symmetry": "A′", "allowed_in": "Raman and infrared", "gruneisen_parameter": 0.02, "slope_cm-1_per_GPa": 0.1, "kinetic_energy_and_motion": "O 88%"}, {"frequency_cm-1": 293, "symmetry": "A″", "allowed_in": "Raman and infrared", "gruneisen_parameter": -0.32, "slope_cm-1_per_GPa": -0.8, "kinetic_energy_and_motion": "O 90%"}, {"frequency_cm-1": 305, "symmetry": "A″", "allowed_in": "Raman and infrared", "gruneisen_parameter": -0.31, "slope_cm-1_per_GPa": -0.8, "kinetic_energy_and_motion": "O 81%, Zr 18%"}, {"frequency_cm-1": 309, "symmetry": "A′", "allowed_in": "Raman and infrared", "gruneisen_parameter": -0.02, "slope_cm-1_per_GPa": 0.0, "kinetic_energy_and_motion": "O 64%, Zr 29%"}, {"frequency_cm-1": 340, "symmetry": "A′", "allowed_in": "Raman and infrared", "gruneisen_parameter": -0.17, "slope_cm-1_per_GPa": -0.5, "kinetic_energy_and_motion": "O 56%, Ti 35%; bends TiO₅ groups"}, {"frequency_cm-1": 342, "symmetry": "A″", "allowed_in": "Raman and infrared", "gruneisen_parameter": 0.26, "slope_cm-1_per_GPa": 0.7, "kinetic_energy_and_motion": "O 55%, Ti 26%, Zr 15%"}, {"frequency_cm-1": 374, "symmetry": "A′", "allowed_in": "Raman and infrared", "gruneisen_parameter": 0.35, "slope_cm-1_per_GPa": 1.1, "kinetic_energy_and_motion": "Ti 49%, O 41%; bends TiO₅ groups"}, {"frequency_cm-1": 401, "symmetry": "A′", "allowed_in": "Raman and infrared", "gruneisen_parameter": 0.35, "slope_cm-1_per_GPa": 1.1, "kinetic_energy_and_motion": "O 92%"}, {"frequency_cm-1": 410, "symmetry": "A″", "allowed_in": "Raman and infrared", "gruneisen_parameter": 0.99, "slope_cm-1_per_GPa": 3.3, "kinetic_energy_and_motion": "O 87%"}, {"frequency_cm-1": 438, "symmetry": "A′", "allowed_in": "Raman and infrared", "gruneisen_parameter": 0.25, "slope_cm-1_per_GPa": 0.9, "kinetic_energy_and_motion": "O 99%; bends TiO₅ groups"}, {"frequency_cm-1": 497, "symmetry": "A″", "allowed_in": "Raman and infrared", "gruneisen_parameter": 2.21, "slope_cm-1_per_GPa": 8.9, "kinetic_energy_and_motion": "O 97%; stretches Zr–O"}, {"frequency_cm-1": 498, "symmetry": "A′", "allowed_in": "Raman and infrared", "gruneisen_parameter": 2.36, "slope_cm-1_per_GPa": 9.5, "kinetic_energy_and_motion": "O 96%; stretches Zr–O"}, {"frequency_cm-1": 501, "symmetry": "A′", "allowed_in": "Raman and infrared", "gruneisen_parameter": 2.42, "slope_cm-1_per_GPa": 9.8, "kinetic_energy_and_motion": "O 96%; stretches Zr–O"}, {"frequency_cm-1": 502, "symmetry": "A″", "allowed_in": "Raman and infrared", "gruneisen_parameter": 2.32, "slope_cm-1_per_GPa": 9.4, "kinetic_energy_and_motion": "O 92%; stretches Zr–O"}, {"frequency_cm-1": 527, "symmetry": "A′", "allowed_in": "Raman and infrared", "gruneisen_parameter": 1.76, "slope_cm-1_per_GPa": 7.5, "kinetic_energy_and_motion": "O 94%; stretches Zr–O"}, {"frequency_cm-1": 531, "symmetry": "A″", "allowed_in": "Raman and infrared", "gruneisen_parameter": 1.8, "slope_cm-1_per_GPa": 7.8, "kinetic_energy_and_motion": "O 91%; stretches Ti–O antisymmetrically"}, {"frequency_cm-1": 566, "symmetry": "A″", "allowed_in": "Raman and infrared", "gruneisen_parameter": 1.89, "slope_cm-1_per_GPa": 8.7, "kinetic_energy_and_motion": "O 95%; stretches Zr–O"}, {"frequency_cm-1": 567, "symmetry": "A′", "allowed_in": "Raman and infrared", "gruneisen_parameter": 1.68, "slope_cm-1_per_GPa": 7.7, "kinetic_energy_and_motion": "O 97%; stretches Zr–O"}, {"frequency_cm-1": 623, "symmetry": "A′", "allowed_in": "Raman and infrared", "gruneisen_parameter": -0.14, "slope_cm-1_per_GPa": -0.7, "kinetic_energy_and_motion": "O 84%; stretches Ti–O antisymmetrically"}, {"frequency_cm-1": 723, "symmetry": "A′", "allowed_in": "Raman and infrared", "gruneisen_parameter": 1.15, "slope_cm-1_per_GPa": 6.7, "kinetic_energy_and_motion": "O 95%; stretches Ti–O symmetrically"}, {"frequency_cm-1": 730, "symmetry": "A″", "allowed_in": "Raman and infrared", "gruneisen_parameter": 1.34, "slope_cm-1_per_GPa": 7.9, "kinetic_energy_and_motion": "O 91%; stretches Zr–O"}, {"frequency_cm-1": 774, "symmetry": "A′", "allowed_in": "Raman and infrared", "gruneisen_parameter": 1.28, "slope_cm-1_per_GPa": 8.0, "kinetic_energy_and_motion": "O 98%; stretches Zr–O"}], "bulk_modulus_GPa": 123, "percent_change_of_axes_for_1_percent_of_volume": {"a": 0.45, "b": 0.23, "c": 0.32}}, "structure": {"cell": {"a": 4.212, "b": 11.591, "c": 5.823, "beta": 91.01}, "sites": [["Pb", "1a", 0, 0, 0], ["Pb", "1b", -0.0028, 0.5, -0.0048], ["Pb", "2c", 0.9923, 0.2619, 0.4875], ["Zr", "1a", 0.5539, 0, 0.4537], ["Zr", "2c", 0.552, 0.2543, 0.9497], ["Ti", "1b", 0.532, 0.5, 0.451], ["O", "1a", 0.0767, 0, 0.4091], ["O", "1b", 0.1089, 0.5, 0.4264], ["O", "2c", 0.0753, 0.2604, 0.916], ["O", "2c", 0.6038, 0.1205, 0.1707], ["O", "2c", 0.6057, 0.3793, 0.6688], ["O", "2c", 0.6053, 0.1352, 0.6739], ["O", "2c", 0.6121, 0.3836, 0.1927]], "relaxed_in": "r²SCAN", "starting_structure": "a calculated one from the Materials Project"}, "ground_state": {"method": "r²SCAN", "program": "dft", "energy_above_hull_meV_per_atom": 31, "magnetic_order": "none"}, "notes_on_the_results": {"notes": ["Its harmonic spectrum, by frozen waves, has a mode of 41i cm⁻¹ at q = (1/2, 0, 0), so the crystal may distort at 0 K, and all of this is for the undistorted structure."]}, "run_times": {"this_property": ["r²SCAN relaxation in a fixed cell, 9 runs (20 atoms, 140 k-points): from 35 s (4 steps) to 82 s (7 steps) on 16 vCPUs (AMD EPYC), summing to 8.9 min.", "r²SCAN DFPT Γ-point phonons with their ground state, 3 runs (20 atoms, 40 k-points): 50 to 85 s each on 16 vCPUs, summing to 3.1 min.", "Together these used 3.2 vCPU-hours."]}}